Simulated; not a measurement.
{"material": "amorphous Al₇₀Si₃₀ oxide", "family": "silicate glasses and oxynitrides", "design": {"base": "Al", "second": "Si", "second_percent": 30, "third": null, "third_percent": 0, "fourth": null, "fourth_percent": 0, "nitrogen": 0}, "nominal_atomic_percent": {"Al": 26.42, "O": 62.26, "Si": 11.32}, "method": "One cell of this glass, which learned potentials quenched from the melt and DFT then relaxed. One cell's values scatter about the glass's. Springs kept the hot anions from pairing. So fast a quench leaves more disorder than a real glass has, and the composition may really crystallise or unmix. VASP then calculated the cells in r²SCAN+rVV10 at one k-point, without spin. A cell counts as relaxed if no force is over 0.15 eV/Å. A learned potential proposes how the ions follow a strain or a field, and directions in which it slides are pinned. That can leave one cell's modulus a fifth too high. The moduli are Voigt's averages, an upper bound. Neighbours are counted within 1.32 times the cation's usual distance to its three nearest anions, and their means are over the cations. The mean bond length averages each kind of bond's median. The formation energy is from the elements' crystals and molecules, whose runs had their own cutoff and k-meshes, with no correction. The electrons' responses are plain r²SCAN's. The spectrum is of independent electrons on a finer mesh, with the empty bands raised by HSE06's shift. Tauc's line is fitted where α is 30,000 to 200,000 per cm, and no gap is given where it ends well below the cells' lowest transitions. The index is at 633 nm, from ε∞ in a finite field, with that spectrum's dispersion.", "check_against_measurements": {"summary": "Against measurements on dense films and bulk glasses of oxides and oxynitrides, this method's mean error, and its root-mean-square error in a change, were: density 1% low and 5% (45 cases); Young's modulus 18% low and 21% (29 cases); index 1% high and 3% (34 cases); dielectric constant κ 3% low and 37% (76 cases); Tauc gap 13% low and 23% (31 cases, and 1 with no value). Over amorphous materials of all sorts, they were 1% high and 2% for 50 bond lengths, and 1% high and 13% for 53 coordination numbers. No formation energy or thermal conductivity was compared.", "properties": {"density": {"bar": "met", "least_change_taken_as_resolved": "12%"}, "Young's modulus": {"bar": "missed, with an error in a change of 21% (23% among films), against a bar of 11% and 64% for predicting no change", "least_change_taken_as_resolved": "26%"}, "refractive index": {"bar": "missed, with an error in a change of 4.1% among films, against a bar of 3.5% and 19% for predicting no change", "least_change_taken_as_resolved": "7%"}, "dielectric constant κ": {"bar": "missed, with an error in a change of 37% (45% among films), against a bar of 15% and 90% for predicting no change", "least_change_taken_as_resolved": "57%"}, "Tauc gap": {"bar": "missed, with an error in a change of 23%, against a bar of 9% and 39% for predicting no change", "least_change_taken_as_resolved": "26%"}, "mean bond length": {"bar": "missed, with an error in a change of 2.7% among films, against a bar of 2% and 22% for predicting no change", "least_change_taken_as_resolved": "4%"}, "mean coordination number": {"bar": "missed, with an error in a change of 13% (15% among films), against a bar of 10% and 69% for predicting no change", "least_change_taken_as_resolved": "17%"}}}, "atoms_in_the_cell": {"Al": 26, "O": 61, "Si": 11}, "density_g_per_cm3": 2.942, "youngs_modulus_gpa": 110.53, "mean_coordination": 4.486, "mean_bond_length_angstrom": 1.768, "formation_energy_ev_per_atom": -3.098, "static_dielectric_constant": 7.836, "refractive_index": 1.629, "tauc_gap_ev": 5.817, "bulk_modulus_gpa": 81.725, "shear_modulus_gpa": 43.359, "electronic_dielectric_constant": 2.616, "hse06_gap_between_levels_at_gamma_ev": 5.003, "failures": [], "structure_from_the_learned_potential": {"cubic_cell_side_angstrom": 10.421, "positions_angstrom": {"Al": [[6.523, 8.497, 6.515], [8.13, 2.403, 4.652], [6.597, 9.655, 9.397], [7.632, 8.153, 3.466], [5.785, 7.867, 1.465], [3.573, 8.928, 3.202], [9.17, 5.413, 4.616], [7.064, 2.536, 1.182], [8.044, 5.738, 0.19], [1.874, 6.238, 4.674], [8.47, 6.091, 7.723], [1.631, 2.501, 8.585], [1.989, 3.328, 0.959], [0.948, 10.054, 9.718], [4.209, 9.829, 10.311], [4.727, 2.099, 9.026], [6.182, 0.441, 2.493], [5.485, 3.463, 6.164], [3.992, 1.836, 1.563], [8.929, 8.585, 8.732], [9.743, 1.47, 7.453], [3.13, 1.149, 6.352], [10.264, 7.137, 2.411], [8.705, 9.92, 1.356], [1.338, 7.183, 8.589], [6.268, 5.877, 3.29]], "O": [[8.246, 9.652, 10.086], [0.178, 6.366, 4.017], [7.716, 4.707, 8.837], [6.497, 2.637, 9.996], [0.023, 9.554, 5.116], [7.946, 6.357, 3.826], [0.455, 3.121, 7.336], [0.512, 3.597, 1.919], [2.073, 1.468, 1.296], [3.855, 2.601, 0.004], [4.541, 0.098, 1.487], [8.544, 6.905, 9.356], [0.116, 10.252, 0.944], [1.373, 7.396, 1.746], [8.402, 2.197, 8.2], [8.192, 3.891, 1.1], [1.655, 1.286, 5.472], [0.274, 8.552, 9.103], [6.859, 6.489, 1.246], [9.177, 8.513, 2.528], [2.562, 7.011, 9.804], [6.952, 9.28, 2.103], [5.495, 8.587, 10.293], [7.112, 3.349, 5.594], [3.21, 2.026, 7.874], [5.27, 0.396, 9.22], [0.628, 1.011, 8.643], [5.63, 5.351, 4.854], [5.68, 2.144, 2.178], [3.196, 3.17, 2.475], [5.978, 10.15, 6.317], [6.946, 1.055, 4.195], [1.443, 3.627, 9.802], [5.841, 7.609, 3.345], [4.635, 1.883, 5.521], [1.492, 5.091, 5.921], [2.61, 9.823, 9.858], [9.348, 7.67, 6.995], [7.902, 1.078, 1.704], [7.884, 8.755, 5.194], [9.284, 5.045, 6.343], [3.88, 7.782, 1.736], [5.295, 4.793, 2.368], [9.484, 5.792, 1.522], [2.134, 9.825, 2.873], [7.192, 8.761, 8.071], [9.501, 1.594, 5.506], [2.931, 5.276, 1.239], [3.364, 9.865, 6.431], [4.816, 7.627, 6.352], [4.713, 4.867, 7.031], [2.189, 7.535, 7.086], [9.218, 10.122, 7.308], [5.854, 2.792, 7.784], [6.928, 6.587, 6.783], [3.096, 5.45, 3.806], [0.319, 5.748, 8.24], [4.865, 10.142, 3.879], [0.148, 0.994, 3.229], [2.852, 7.911, 4.64], [8.978, 3.86, 3.633]], "Si": [[3.728, 4.69, 2.58], [5.459, 6.044, 6.279], [5.607, 0.588, 5.066], [0.333, 0.728, 4.804], [7.232, 3.142, 8.64], [9.512, 4.202, 2.037], [3.241, 8.314, 6.209], [1.179, 0.408, 2.09], [0.4, 4.716, 7.002], [2.652, 6.878, 0.951], [9.273, 9.028, 6.107]]}}, "structure_relaxed_by_dft": {"cubic_cell_side_angstrom": 10.388, "positions_angstrom": {"Al": [[6.503, 8.483, 6.489], [8.118, 2.397, 4.63], [6.581, 9.643, 9.36], [7.601, 8.123, 3.451], [5.768, 7.823, 1.447], [3.581, 8.908, 3.172], [9.146, 5.393, 4.599], [7.039, 2.531, 1.182], [8.025, 5.714, 0.181], [1.867, 6.241, 4.692], [8.453, 6.063, 7.696], [1.613, 2.487, 8.569], [2.024, 3.348, 0.93], [0.941, 10.006, 9.686], [4.194, 9.787, 10.28], [4.709, 2.129, 9.019], [6.158, 0.43, 2.494], [5.469, 3.491, 6.125], [3.961, 1.82, 1.582], [8.902, 8.554, 8.695], [9.707, 1.459, 7.435], [3.128, 1.17, 6.337], [10.244, 7.121, 2.404], [8.682, 9.885, 1.353], [1.333, 7.141, 8.541], [6.235, 5.85, 3.316]], "O": [[8.229, 9.621, 10.051], [0.178, 6.366, 4.015], [7.703, 4.686, 8.801], [6.441, 2.662, 9.973], [0.043, 9.519, 5.088], [7.907, 6.336, 3.834], [0.434, 3.084, 7.311], [0.546, 3.601, 1.909], [2.066, 1.469, 1.281], [3.821, 2.634, 0.034], [4.512, 0.078, 1.496], [8.519, 6.885, 9.324], [0.115, 10.209, 0.933], [1.362, 7.366, 1.685], [8.363, 2.15, 8.212], [8.182, 3.87, 1.08], [1.665, 1.296, 5.438], [0.281, 8.506, 9.063], [6.837, 6.453, 1.241], [9.152, 8.489, 2.523], [2.576, 6.941, 9.732], [6.928, 9.244, 2.089], [5.488, 8.562, 10.251], [7.104, 3.337, 5.58], [3.197, 2.029, 7.869], [5.249, 0.417, 9.214], [0.624, 0.996, 8.625], [5.589, 5.303, 4.879], [5.653, 2.125, 2.171], [3.181, 3.143, 2.518], [5.963, 10.14, 6.314], [6.939, 1.056, 4.177], [1.413, 3.639, 9.757], [5.803, 7.582, 3.337], [4.617, 1.902, 5.495], [1.487, 5.04, 5.889], [2.599, 9.763, 9.829], [9.322, 7.63, 6.953], [7.884, 1.077, 1.694], [7.856, 8.742, 5.167], [9.246, 5.01, 6.317], [3.87, 7.739, 1.706], [5.285, 4.759, 2.385], [9.455, 5.78, 1.524], [2.126, 9.791, 2.862], [7.175, 8.746, 8.04], [9.471, 1.583, 5.495], [2.926, 5.226, 1.236], [3.346, 9.852, 6.443], [4.793, 7.622, 6.338], [4.671, 4.862, 7.053], [2.156, 7.493, 7.016], [9.206, 10.08, 7.286], [5.826, 2.79, 7.746], [6.902, 6.576, 6.771], [3.082, 5.475, 3.792], [0.3, 5.72, 8.204], [4.854, 10.124, 3.875], [0.136, 1.0, 3.206], [2.855, 7.91, 4.608], [8.958, 3.84, 3.613]], "Si": [[3.714, 4.661, 2.602], [5.423, 6.036, 6.301], [5.599, 0.609, 5.058], [0.34, 0.732, 4.782], [7.201, 3.128, 8.608], [9.502, 4.183, 2.017], [3.224, 8.309, 6.178], [1.174, 0.407, 2.076], [0.392, 4.678, 6.973], [2.652, 6.833, 0.92], [9.254, 8.994, 6.075]]}}, "run_times": ["melt and quench on the learned potential PET-MAD-S 1.6, 6 runs (98 to 101 atoms): 2,888 to 6,019 s each on 4 vCPUs (AMD EPYC, Intel Xeon).", "r²SCAN+rVV10 relaxation in VASP, 6 runs (98 to 101 atoms): 155 to 339 s each on 16 vCPUs (AMD EPYC, Intel Xeon).", "r²SCAN response to a field in VASP, 4 runs (98 atoms): 350 to 957 s each on 16 vCPUs (AMD EPYC, Intel Xeon).", "r²SCAN+rVV10 force constants in VASP, 4 runs (98 atoms): 333 to 620 s each on 16 vCPUs (AMD EPYC, Intel Xeon).", "r²SCAN+rVV10 elastic constants in VASP, 4 runs (98 to 101 atoms): 574 to 750 s each on 16 vCPUs (AMD EPYC, Intel Xeon).", "HSE06 levels in VASP, 4 runs (98 atoms): 84 to 164 s each on 16 vCPUs (AMD EPYC, Intel Xeon).", "r²SCAN optical spectrum in VASP, 4 runs (98 atoms): 275 to 672 s each on 16 vCPUs (AMD EPYC, Intel Xeon).", "r²SCAN+rVV10 elastic constants in VASP, with no result, 2 runs: 667 to 821 s each on 16 vCPUs (AMD EPYC)."]}